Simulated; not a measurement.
{"material": "amorphous SiO₂/largely crystalline HfO₂ with an oxide layer of 75% Ge and 25% Ce", "family": "dipole layers between amorphous silica and largely crystalline hafnia", "design": {"dopant": "Ge", "codopant": "Ce", "share": 25}, "added_cations_1e14_per_cm2": {"Ce": 1.81, "Ge": 5.44}, "method": "Learned potentials made this structure. NEP89 quenched the two films, and PET-MAD relaxed them, and then, with every mass set to 25 u, melted the middle of the stack at 5000 K, held it at 3200 K for 4.5 ps, cooled it to 1400 K in 9 ps and then to 100 K, and relaxed it. r²SCAN in our DFT code at 500 eV (PAW, Γ point, dipole correction) then relaxed it for up to 12 steps, towards 0.12 eV/Å. Atoms tagged 0 stayed where the potentials put them, and those tagged 2 moved as one body. The undoped stacks' and crystalline oxides' values were calculated beforehand in our DFT code, with the same PAW files. A threshold shift is the vacuum step of a blank, which is the same stack with a layer of HfO₂, less this stack's.", "check_against_measurements": {"summary": "This method missed its check against measured shifts twice. At first, against the stack with no layer, only three of La, Al, Y, Mg and Sc had the right sign, where four were asked. The blank was brought in after that, and Ti, Ta, Sr and three lanthanides were tried, the last with Y standing in for them in the melt. Differences between layers were then 0.32 V off (root mean square), where 0.25 was allowed and predicting no change gives 0.44. Against the blank, ten of the 11 shifts were too negative, and two of the three measured as positive weren't reproduced. The most negative shift was about twice the largest reported for it, and for the four new elements with negative measured shifts, differences were no better than predicting none. So the check supports a large change's direction, and not its size. Most measured doses are unknown, and two values are inferred from abstracts. The other elements, and the gap, thickness and energy, are unchecked.", "properties": {"threshold shift": {"bar": "missed, with differences between layers 0.32 V off, where 0.25 was allowed and predicting no change gives 0.44, and two of three measured positive shifts not reproduced", "least_change_taken_as_resolved": "0.75 V"}}}, "limits": "There is no silicon channel, gate metal or fixed charge, and the layer was put at the interface by hand. The potentials have no explicit long-range electrostatics. PET-MAD's energies favour large dipoles more than r²SCAN's do, so it probably exaggerates differences between layers. The slab's free faces can set its gap. The melt's height is fixed by an assumed volume for each oxide, which the added thickness mostly repeats.", "zero_of_the_shifts": "The blank only adds HfO₂ to HfO₂, which should shift nothing, yet its vacuum step lies 0.26 ± 0.05 V from that of the stack with no layer, for an unknown cause. So the zero of these shifts is unsure by about that much, and those from the blank were mostly more negative than the measured ones.", "cells": 121, "threshold_shift_V": {"mean": -0.281, "standard_error": 0.07}, "added_thickness_angstrom": {"mean": 2.811, "standard_error": 0.023}, "slab_gap_r2SCAN_plus_HSE06_opening_eV": {"mean": 2.696, "standard_error": 0.047}, "energy_per_cation_from_crystalline_oxide_eV": {"mean": 0.413, "standard_error": 0.032}, "single_cells_shifts_V": [-0.84, -0.88, -0.7, -0.41, -0.18, -0.16, -0.04, -1.14, 0.66, -1.57, -0.31, -1.39, 0.54, -0.24, -0.49, -1.55, -1.02, -0.23, -1.04, -0.53, 0.1, 1.15, -0.86, 0.79, 0.83, -0.34, -0.81, 0.32, 0.25, -1.36, -0.73, 0.77, 0.34, -0.06, -0.87, 0.66, 0.33, 0.17, -0.85, -1.32, -1.56, 0.02, -0.01, 1.33, 0.78, -0.58, -0.58, -1.04, 0.1, 0.33, -0.19, -1.96, -0.36, -0.78, -1.48, 0.13, -0.0, 0.62, 0.17, -0.49, 1.13, 0.95, -0.19, -0.55, -0.65, -0.74, 1.56, -0.42, -0.28, -0.32, -0.69, 0.78, -0.29, -0.67, -0.65, 1.64, -0.44, -0.55, -1.26, -1.68, -0.11, -0.7, -2.33, -0.29, -0.71, -0.79, -1.64, 0.67, 0.1, 0.3, -0.75, 0.27, -0.98, -1.5, -0.54, -0.82, 0.7, -0.03, -0.47, -1.29, 0.3, -0.88, 0.57, -0.0, 0.3, 0.54, -0.16, -0.22, -0.03, 0.41, -0.47, -0.45, -0.81, -1.2, -0.04, 1.42, -0.44, -0.46, 0.28, 0.31, -0.18], "report": "Means over 121 cells, each ± its standard error. Learned potentials melted, quenched and relaxed them, and r²SCAN relaxed their middles further.\nLeft out: 6 because the gap was under 0.2 eV; 1 because an atom of the melt reached an outer face.\nThreshold shift from the blank: −0.28 ± 0.07 V. Single cells scatter by 0.76 V, with quartiles of −0.78, −0.31 and +0.27 V.\nThat is a dipole of −0.10 ± 0.03 D for each added cation, counted positive where the hafnia's side is positive.\nFrom the stack with no layer, the shift would be −0.01 ± 0.07 V. The check against measurements didn't settle which zero is better.\nFormal ionic charges on the same atoms, with no electronic screening, would give −0.99 ± 0.37 V from the blank.\nIn 4 of the cells, HSE06 at fixed atoms moves the shift by −0.06 ± 0.02 V. That isn't included.\nNo measured shift was compared for Ce.\nNo measured shift was compared for Ge.\nCe: effective coordination number 4.4, with Ce–O bonds of 2.19 Å. Of its oxygens, 35% also bind Si and 54% Hf. Its depths have a standard deviation of 1.8 Å.\nGe: effective coordination number 4.1, with Ge–O bonds of 1.77 Å. Of its oxygens, 28% also bind Si and 56% Hf. Its depths have a standard deviation of 2.0 Å.\nAgainst the stack with no layer, Si–O–Si bridges change by −1.6 ± 0.2 a cell, and oxygens on just one Si by +3.5 ± 0.4. Against the blank, whose HfO₂ itself opens about two bridges, they change by +0.4 ± 0.2 and −0.6 ± 0.4.\nCells with an O–O bond: 1.\nThickness added to the stack with no layer: +2.81 ± 0.02 Å. The melt was held 2.66 Å taller, by an assumed 36.7 Å³ for each added cation with its oxygen, so this thickness mostly repeats an input.\nGap of the whole slab: 2.70 ± 0.05 eV, against 5.10 in the blank. It is r²SCAN's mean of 1.24 eV, plus the 1.46 eV that HSE06 adds in 4 of the cells.\nIn r²SCAN the highest filled state lies 94% on O, with 43% in the two unmelted outer layers. In r²SCAN the lowest empty state lies 96% on Ce, with 0% in the two unmelted outer layers. A state's shares are as our DFT code divides it among the atoms, and another division would give other shares.\nEnergy to take in a cation from CeO₂ (space group 225, relaxed in r²SCAN in VASP) and GeO₂ (space group 136, relaxed in r²SCAN in VASP): +0.41 ± 0.03 eV. It includes what the fast quench leaves in the glass.\nr²SCAN's root mean square force on the melted atoms was 0.22 eV/Å before it relaxed them. The largest force left in a cell has a median of 0.10 eV/Å, and is at most 6.56.", "run_times": ["melt and quench of 2 cells with the learned potential PET-MAD, 64 runs (168 atoms): 2,099 to 6,248 s each on 4 vCPUs (AMD EPYC, Intel Xeon).", "r²SCAN relaxation in our DFT code, 127 runs (168 atoms): 336 to 10,335 s each on 16 vCPUs (AMD EPYC, Intel Xeon).", "HSE06 single point in our DFT code, 4 runs (168 atoms): 605 to 1,280 s each on 16 vCPUs (AMD EPYC, Intel Xeon)."]}